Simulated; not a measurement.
{"series": "Sharp joins with Nb-terminated Nb3Al(001)", "what_changes": "the other conductor, and with it the match of the lattices", "about": "These values are gathered from the members' own records, and the series may have further members that aren't given here. A pair of members is compared in the methods that have both. The methods disagree on it if two put it in opposite orders, each by more than any stated margin, and it's otherwise too close to tell if one is within that margin. Signs are counted likewise. A percentage is null where the mean size is within the margin. Agreement between methods doesn't show that they're right.", "quantities": [{"quantity": "the specific resistance at 300 K, in fΩ m²", "methods_and_checks": ["Landauer transmission at zero bias between perfect leads, by plane-wave DFT, with every method on one structure. The value is 1/G − (1/G₁ + 1/G₂)/2, where G₁ and G₂ are the ballistic conductances of the two leads alone. This method missed its lab check. On sharp joins of 27 pairs of elemental metals, the main method differed from the resistances measured in cold, mostly sputtered multilayers by a factor of 1.8 on average, with 16 too high, and several off by over threefold. A magnet counted by a quarter of the sum of its two spins' resistances. Without the 4 pairs that mix most in those samples the mean factor was 1.6. Where two pairs' measurements differ by over 75%, it ordered them rightly 83% of the time. Through a layer of h-BN it was many orders of magnitude under the one measurement, whose transferred sheet may not have been in clean contact. We found no usable measurement for a conducting liner, a residue or a compound's join."], "members": [{"member": "Cu(111)", "note": "15:3 cells of Cu:Nb3Al, with their closest rows 16° apart and strains of up to 1.7%. In r²SCAN, PBEsol and LAK: a crystal's potential in the slab strays from its bulk's by over 0.15 eV somewhere, so the slab may be too short. Other forms, in r²SCAN: 1.53 (0.01 J/m² higher).", "r²SCAN": 1.29, "PBEsol": 1.27, "LAK": 1.3}, {"member": "Mo(110)", "note": "12:3 cells of Mo:Nb3Al, with their closest rows 0° apart and strains of up to 2.6%. The first layers of the lower Mo and the upper Nb3Al interlock, with mean heights under 0.5 Å apart, so that interface has one mixed layer.", "r²SCAN": 1.69, "PBEsol": 1.64, "LAK": 1.75}, {"member": "Ru(0001)", "note": "17:4 cells of Ru:Nb3Al, with their closest rows 7° apart and strains of up to 1.6%. The first layers of the lower Ru and the upper Nb3Al interlock, with mean heights under 0.5 Å apart, so that interface has one mixed layer. In r²SCAN, PBEsol and LAK: a crystal's potential in the slab strays from its bulk's by over 0.15 eV somewhere, so the slab may be too short. Other forms, in r²SCAN: 1.62 (0.00 J/m² higher).", "r²SCAN": 1.61, "PBEsol": 1.58, "LAK": 1.6}], "agreement": {"margin": 0.02, "all methods": {"on_each_member's_sign": {"agree": 3, "disagree": 0}, "on_each_pair's_order": {"agree": 3, "disagree": 0}}, "PBEsol against r²SCAN": {"on_each_member's_sign": {"agree": 3, "disagree": 0}, "on_each_pair's_order": {"agree": 3, "disagree": 0}, "mean_difference": -0.0333, "mean_absolute_difference_as_percent_of_the_mean_size": 2.2, "mean_absolute_difference_in_changes_between_members_as_percent_of_their_mean_size": 7.5}, "LAK against r²SCAN": {"on_each_member's_sign": {"agree": 3, "disagree": 0}, "on_each_pair's_order": {"agree": 3, "disagree": 0}, "mean_difference": 0.02, "mean_absolute_difference_as_percent_of_the_mean_size": 1.7, "mean_absolute_difference_in_changes_between_members_as_percent_of_their_mean_size": 17.5}}}, {"quantity": "the work of adhesion (the least, where several interfaces were parted), in J/m²", "methods_and_checks": ["Plane-wave DFT, at 0 K, with the other methods as single points. Works of adhesion missed our lab check, on 12 similar pairs, nearly all with Cu. Clean cells at 0 K differed from the measurements, most of which were made hot, by 99% of their size on average (10 too high)."], "members": [{"member": "Cu(111)", "note": "15:3 cells of Cu:Nb3Al, with their closest rows 16° apart and strains of up to 1.7%.", "r²SCAN": 3.32, "PBEsol": 3.55, "RPBE": 2.66}, {"member": "Mo(110)", "note": "12:3 cells of Mo:Nb3Al, with their closest rows 0° apart and strains of up to 2.6%. The first layers of the lower Mo and the upper Nb3Al interlock, with mean heights under 0.5 Å apart, so that interface has one mixed layer.", "r²SCAN": 4.86, "PBEsol": 5.15, "RPBE": 4.28}, {"member": "Ru(0001)", "note": "17:4 cells of Ru:Nb3Al, with their closest rows 7° apart and strains of up to 1.6%. The first layers of the lower Ru and the upper Nb3Al interlock, with mean heights under 0.5 Å apart, so that interface has one mixed layer.", "r²SCAN": 5.34, "PBEsol": 5.56, "RPBE": 4.59}], "agreement": {"margin": 0.05, "all methods": {"on_each_member's_sign": {"agree": 3, "disagree": 0}, "on_each_pair's_order": {"agree": 3, "disagree": 0}}, "PBEsol against r²SCAN": {"on_each_member's_sign": {"agree": 3, "disagree": 0}, "on_each_pair's_order": {"agree": 3, "disagree": 0}, "mean_difference": 0.247, "mean_absolute_difference_as_percent_of_the_mean_size": 5.5, "mean_absolute_difference_in_changes_between_members_as_percent_of_their_mean_size": 3.5}, "RPBE against r²SCAN": {"on_each_member's_sign": {"agree": 3, "disagree": 0}, "on_each_pair's_order": {"agree": 3, "disagree": 0}, "mean_difference": -0.663, "mean_absolute_difference_as_percent_of_the_mean_size": 14.7, "mean_absolute_difference_in_changes_between_members_as_percent_of_their_mean_size": 8.4}}}]}